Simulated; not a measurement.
{"formula": "HfV2O6", "space_group": "Cm", "property": "magnetic ordering temperature, exchange couplings and magnons", "method": {"name": "r²SCAN+U (U = 1 eV on V) fit to collinear orders' energies, with a classical Monte Carlo", "program": "The DFT code and UppASD 6.0.2", "known_error": "On oxides and fluorides with a U it was mostly too low, and came within a quarter of the measured ordering temperature for 7 of 9 in our first test but only 1 of 11 in a second, where it gave 0.1 to 2 times the measured one, and it was far too high for a ferromagnetic iodide."}, "notes": ["These values belong to the calculated collinear order, which may well not be the real one, and another order would have others.", "The couplings are from the energies of collinear orders, with the relaxed crystal held. 26 runs were made, in cells of up to 18 atoms. The k-meshes have 48 to 108 points.", "The model leaves out anisotropy, which can hold a collinear order against a small gain.", "The Curie–Weiss temperature is much rougher than an ordering temperature, and can have the wrong sign where couplings compete.", "A coupling's neighbours are the number of such pairs that an atom of its first site has, on average.", "With the same couplings, quantum spins S would have mean-field and Curie–Weiss temperatures (S + 1)/S times as large as these classical ones.", "With a U the couplings and magnons may still be too strong. Classical spins order too low, which can hide that in the temperature.", "An element's sites are numbered as they come in the structure.", "The values leave out spin–orbit coupling.", "The remaining notes are on the crystal's structure and ground state.", "r²SCAN+U can choose the wrong magnetic order, or give one to a crystal that really has none.", "A U can give moments to a compound with one d electron that really has none, as it does the metal SrVO₃, and VO₂, whose ions really pair."], "caution": "Some of these results are doubtful; see the notes after them.", "values": {"neel_temperature_K": null, "mean_field_temperature_K": null, "curie_weiss_temperature_K": -5.6, "model_keeps_the_order": false, "magnon_bandwidth_meV": null, "mean_spins_with_what_they_induce_μB": {"V1": 1.0, "V2": 1.0}, "chief_couplings": [{"pair": "V1–V2", "distance_Å": 3.1, "neighbours": 1, "spins": "parallel", "J_meV": 1.04}, {"pair": "V1–V2", "distance_Å": 3.13, "neighbours": 2, "spins": "half opposed", "J_meV": 2.81}, {"pair": "V1–V2", "distance_Å": 4.77, "neighbours": 2, "spins": "opposed", "J_meV": 0.04}, {"pair": "V1–V2", "distance_Å": 4.77, "neighbours": 2, "spins": "half opposed", "J_meV": -0.01}, {"pair": "V1–V2", "distance_Å": 5.77, "neighbours": 1, "spins": "parallel", "J_meV": -0.03}, {"pair": "V1–V2", "distance_Å": 6.82, "neighbours": 2, "spins": "opposed", "J_meV": -0.36}, {"pair": "V1–V1", "distance_Å": 3.63, "neighbours": 2, "spins": "opposed", "J_meV": -4.83}, {"pair": "V1–V1", "distance_Å": 5.16, "neighbours": 4, "spins": "half opposed", "J_meV": 0.18}, {"pair": "V1–V1", "distance_Å": 6.28, "neighbours": 4, "spins": "half opposed", "J_meV": 0.08}, {"pair": "V2–V2", "distance_Å": 3.63, "neighbours": 2, "spins": "opposed", "J_meV": -3.46}, {"pair": "V2–V2", "distance_Å": 5.16, "neighbours": 4, "spins": "half opposed", "J_meV": 0.11}, {"pair": "V2–V2", "distance_Å": 6.28, "neighbours": 4, "spins": "half opposed", "J_meV": 0.05}, {"pair": "V2–V2", "distance_Å": 7.46, "neighbours": 4, "spins": "parallel", "J_meV": 0.0}]}, "structure": {"cell": {"a": 9.669, "b": 3.629, "c": 6.523, "beta": 118.2}, "sites": [["Hf", "2a", 0, 0, 0], ["V", "2a", 0.163, 0, 0.608], ["V", "2a", 0.7994, 0, 0.3558], ["O", "2a", 0.0107, 0, 0.6846], ["O", "2a", 0.2335, 0, 0.3482], ["O", "2a", 0.3464, 0, 0.8814], ["O", "2a", 0.6282, 0, 0.0634], ["O", "2a", 0.7077, 0, 0.5732], ["O", "2a", 0.9496, 0, 0.2752]], "relaxed_in": "r²SCAN+U (U = 1 eV on V)", "starting_structure": "a calculated one from the Alexandria database"}, "ground_state": {"method": "r²SCAN+U", "program": "dft", "energy_above_hull_meV_per_atom": 70, "magnetic_order": "antiferromagnetic"}, "notes_on_the_results": {"notes": ["They are fitted to E = −Σ J e·e over pairs of unit vectors, so a positive J favours parallel spins. There are 16 couplings, out to 7.5 Å, which take in those of longer bonds. Of the couplings, 3 are too small to tell from none, and taken as none. The fit has no separate term for 9 bonds within that reach. The fit misses the energies by 0.00 meV per spin, where those energies span 13 meV per spin.", "All of one atom's couplings add up to: V1 +11.3, V2 +8.53 meV. In such a sum each counts as positive where it favours this order. In the model, parallel spins lie 5.7 meV per spin above this order, with the structure held.", "Cooled in UppASD, the model ends in a spiral or canted state, 0.30 meV per spin below this order. That gain is 5.7% of the cooled state's energy. In that state the V1–V2 pairs at 3.13 Å that are opposed in this order have a mean cosine of +0.21, and the V1–V2 pairs at 3.13 Å that are parallel in this order have a mean cosine of +0.18.", "In a classical Monte Carlo (UppASD) the cooled state orders at 17 K, against 42 K in mean field. Since that state isn't the collinear order that was calculated, neither of its temperatures is given as a value.", "The remaining notes are on the crystal's structure and ground state.", "Another structure of this formula, one from Alexandria in space group C2/m, lies 13 meV per atom below the crystal."]}, "run_times": {"this_property": ["r²SCAN+U single point, 9 runs (18 atoms, 48 k-points, spin-polarised): 12 to 22 s each on 16 vCPUs (AMD EPYC), summing to 2.5 min.", "r²SCAN+U single point, 17 runs (spin-polarised): from 21 s (9 atoms, 108 k-points) to 48 s (18 atoms, 54 k-points) on 4 vCPUs (AMD EPYC), summing to 10 min.", "UppASD, classical Heisenberg Monte Carlo temperature scan with the model's ground state (4 spins and 44 couplings per cell, supercells of some thousands of spins): 50 s on 16 vCPUs (AMD EPYC).", "Together these used 96 vCPU-minutes."]}}